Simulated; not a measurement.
{"formula": "In3Ga3Bi", "space_group": "R-3", "property": "electric field gradients and quadrupole couplings", "method": {"name": "r²SCAN", "program": "dft", "known_error": "In our tests on 74 crystals, 83 quadrupole couplings of various elements lay typically 10% from the measured ones, and within 25% four times in five, though small ones can be far off."}, "notes": ["Spin–orbit coupling is left out, which can move the gradients at and beside In and Bi. In our tests it moved some heavy elements' by next to nothing, and Bi's in Bi₂Se₃ by over half."], "caution": "Some of these results are doubtful; see the notes after them.", "structure": {"cell": {"a": 8.384, "c": 16.732}, "sites": [["In", "18f", 0.0321, 0.2429, 0.2388], ["Ga", "18f", 0.0402, 0.2147, 0.0676], ["Bi", "6c", 0, 0, 0.4016]], "relaxed_in": "r²SCAN", "starting_structure": "a calculated one from the Alexandria database"}, "values": {"sites": null}, "ground_state": {"method": "r²SCAN", "program": "dft", "energy_above_hull_meV_per_atom": 118, "magnetic_order": "none"}, "notes_on_the_results": {"notes": ["The gradients are for atoms at rest. Vzz is the tensor's principal value of largest size, in 10²¹ V/m², and η its asymmetry. C_Q is the size of eQVzz/h, for ²⁰⁹Bi, which has spin 9/2 and Q = −422 mb (arXiv:2503.19488). None is given as a value, since a gradient at Bi didn't settle.", "The gradient at Bi didn't settle, since its Vzz of about +2.72 changes by 0.72 on a coarser mesh of k-points.", "Vzz at other sites: In −3.30, Ga −2.71 (with η = 0.84, so of unsure sign).", "At another element's site that isn't called unsure, a coarser mesh of k-points may change the gradient by up to a quarter, or by 0.04 × 10²¹ V/m² where it is small."]}, "run_times": {"this_property": ["r²SCAN single point with electric field gradients, 2 runs (14 atoms, 800 eV cutoff): 31 s (324 k-points) and 62 s (640 k-points) on 16 vCPUs (AMD EPYC)."]}}